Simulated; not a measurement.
{"formula": "Sc4CuAg", "space_group": "F-43m", "property": "relaxed structure and formation energy", "method": {"name": "r²SCAN", "program": "dft", "known_error": "On alloys and other crystals with few anions or none in our tests, it missed measured formation enthalpies by 0.05 eV per atom and volumes by 1.5% on average. Its competing phases and elements may have used any of our builds. Put on one zero, their energies agreed within 0.13 meV per atom in nine of ten, but about one magnetic run in fifty ended in another state."}, "notes": ["A learned potential took the relaxation's first steps, and DFT finished it. No distortion of lower symmetry was looked for, except any that an order of spins or orbitals brings, so the crystal may be unstable against one.", "The hull is built from a list of measured and predicted phases of these elements, in the same method. Most of those were relaxed by a learned potential and then loosely by DFT, which in a few left the potential's cell as it was.", "In our tests the cohesive energies of 22 transition metals missed by 0.4 eV per atom on average, and a compound carries its elements' errors in proportion.", "The states at the Fermi level are averaged over about 0.1 eV.", "A label such as Sc1 counts that element's sites, in the structure's order.", "The formation energy is relative to hcp Sc (ferromagnetic in r²SCAN, unlike the real metal; the moments lower that metal by about 40 meV per Sc atom), fcc Cu and fcc Ag.", "Our list of phases has no other structure of this formula, so none was compared."], "structure": {"cell": {"a": 12.537}, "sites": [["Sc", "16e", 0.111, 0.111, 0.111], ["Sc", "24f", 0.314, 0, 0], ["Sc", "24g", 0.5643, 0.25, 0.25], ["Cu", "16e", 0.8998, 0.8998, 0.8998], ["Ag", "16e", 0.3337, 0.3337, 0.3337]], "relaxed_in": "r²SCAN", "before_relaxation": {"source": "a guess, made by putting other elements into another crystal's structure, and relaxing or resizing it with learned potentials", "space_group": "F-43m", "cell": {"a": 12.571}, "sites": [["Sc", "16e", 0.1145, 0.1145, 0.1145], ["Sc", "24f", 0.3148, 0, 0], ["Sc", "24g", 0.5659, 0.25, 0.25], ["Cu", "16e", 0.9031, 0.9031, 0.9031], ["Ag", "16e", 0.3347, 0.3347, 0.3347]]}}, "values": {"formation_energy_eV_per_atom": -0.202, "energy_above_hull_meV_per_atom": 0, "cohesive_energy_eV_per_atom": 4.01, "band_gap_eV": 0.0, "states_at_fermi_level_per_eV_per_atom": 1.03, "unenhanced_sommerfeld_coefficient_mJ_per_K2_per_mol_of_atoms": 2.44, "density_g_per_cm3": 4.74, "volume_Å3_per_atom": 20.52, "magnetic_order": "none", "dimensions_of_bonding": 3, "is_polar": false, "nearest_neighbours_Å": {"Sc–Cu": 2.66, "Sc–Ag": 2.96}, "neighbours": {"Sc1": "3 Cu at 2.66 Å, 3 Ag at 2.96 Å and 6 Sc (3 at 3.22 and 3 at 3.30 Å) [distorted icosahedron]", "Sc2": "2 Ag at 2.96 Å, 2 Cu at 3.22 Å and 10 Sc (2 at 3.22, 4 at 3.30 and 4 at 3.33 Å)", "Sc3": "2 Cu at 2.69 Å (161° apart), 2 Ag at 3.25 Å and 10 Sc (4 at 3.29, 2 at 3.30 and 4 at 3.33 Å)", "Cu": "9 Sc (3 at 2.66, 3 at 2.69 and 3 at 3.22 Å)", "Ag": "9 Sc (6 at 2.96 and 3 at 3.25 Å) and 3 Ag at 2.97 Å [icosahedron]"}, "shortest_distances_of_other_pairs_Å": {"Cu–Cu": 3.55}, "lowest_mixture_of_other_formulas": [{"formula": "Sc2Ag", "space_group": "Fd-3m", "share_of_atoms": 0.5, "formation_energy_eV_per_atom": -0.195, "structure_is_from": "Alexandria"}, {"formula": "Sc2Cu", "space_group": "Pnma", "share_of_atoms": 0.5, "formation_energy_eV_per_atom": -0.205, "structure_is_by_analogy": true}], "energy_above_that_mixture_meV_per_atom": -2}, "notes_on_the_results": {"notes": ["The relaxed crystal is itself among the listed phases, one built by analogy with a form of Sc₄NiCu.", "No lower state came from starting with parallel or opposed spins. The first, coarse run had moments, which died in the relaxation."]}, "run_times": {"relaxation_and_ground_state": ["The learned potential PET-MAD, first guess at the structure, which DFT may not use (24 atoms): 10 s on 4 vCPUs (AMD EPYC).", "r²SCAN single point, 8 runs (24 atoms): from 28 s (4×4×4 k-mesh, light settings) to 79 s (4×4×4 k-mesh, spin-polarised, light settings) on 4 vCPUs, summing to 6.5 min.", "r²SCAN single point, 10 runs: from 11 s (24 atoms, 6×6×6 k-mesh) to 1.7 min (48 atoms, 32 k-points, spin-polarised, light settings) on 16 vCPUs, summing to 7.6 min.", "r²SCAN relaxation, 2 runs (24 atoms, 5×5×5 k-mesh, spin-polarised, 5 steps): 75 to 94 s each on 16 vCPUs (Intel Xeon).", "r²SCAN single point with band energies (24 atoms, 5×5×5 k-mesh, bands at 32 k-points): 32 s on 16 vCPUs (Intel Xeon).", "Together these used 3.4 vCPU-hours."]}}